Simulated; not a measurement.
{"material": "amorphous SiO₂/largely crystalline HfO₂ with an oxide layer of 75% Sm and 25% Ta", "family": "dipole layers between amorphous silica and largely crystalline hafnia", "design": {"dopant": "Sm", "codopant": "Ta", "share": 25}, "added_cations_1e14_per_cm2": {"Sm": 5.44, "Ta": 1.81}, "method": "Learned potentials made this structure. NEP89 quenched the two films, and PET-MAD relaxed them, and then, with every mass set to 25 u, melted the middle of the stack at 5000 K, held it at 3200 K for 4.5 ps, cooled it to 1400 K in 9 ps and then to 100 K, and relaxed it. r²SCAN in our DFT code at 500 eV (PAW, Γ point, dipole correction) then relaxed it for up to 12 steps, towards 0.12 eV/Å. Atoms tagged 0 stayed where the potentials put them, and those tagged 2 moved as one body. The undoped stacks' and crystalline oxides' values were calculated beforehand in our DFT code, with the same PAW files. A threshold shift is the vacuum step of a blank, which is the same stack with a layer of HfO₂, less this stack's. The learned potential is poor for open 4f shells, so it melted Y in place of Sm, and only the DFT relaxation tells the two apart. There Sm is trivalent, with its 4f electrons held in the core, so their levels are left out of the gap.", "check_against_measurements": "This method missed its check: for six elements, differences between mean shifts were 0.32 V off, where 0.25 was allowed and predicting no change gives 0.44. That supports a large change's direction, and not its size. The other quantities are unchecked. No measured shift was compared for Sm.", "limits": "There is no silicon channel, gate metal or fixed charge, and the layer was put at the interface by hand. The potentials have no explicit long-range electrostatics. PET-MAD's energies favour large dipoles more than r²SCAN's do, so it probably exaggerates differences between layers. The slab's free faces can set its gap. The melt's height is fixed by an assumed volume for each oxide, which the added thickness mostly repeats.", "note": "This is one small glass. Its step scatters from glass to glass by 0.6 to 1.2 V, depending on the layer, so only the mean of many is a prediction. A state's shares are as our DFT code divides it among the atoms, and another division would give other shares.", "caution": "Some of these results are doubtful; see the notes after them.", "zero_of_the_shifts": "The blank only adds HfO₂ to HfO₂, which should shift nothing, yet its vacuum step lies 0.26 ± 0.05 V from that of the stack with no layer, for an unknown cause. So the zero of these shifts is unsure by about that much, and those from the blank were mostly more negative than the measured ones.", "threshold_shift_of_all_cells_V": {"mean": -0.351, "standard_error": 0.07, "cells": 128, "mean_from_the_stack_with_no_layer": -0.087}, "r2SCAN": {"vacuum_step_hafnia_less_silica_eV": -1.033, "slab_gap_eV": 3.868, "highest_filled_state_shares": {"O": 0.95, "Si": 0.04, "Hf": 0.0, "Sm": 0.01, "Ta": 0.0}, "lowest_empty_state_shares": {"O": 0.44, "Si": 0.0, "Hf": 0.2, "Sm": 0.07, "Ta": 0.29}, "threshold_shift_V": -0.356, "largest_force_left_eV_per_angstrom": 0.101, "dopants": {"Sm": {"effective_coordination_number": 5.49, "oxygen_bond_angstrom": 2.326, "share_of_its_oxygens_on_Si": 0.39, "share_of_its_oxygens_on_Hf": 0.61}, "Ta": {"effective_coordination_number": 4.94, "oxygen_bond_angstrom": 1.938, "share_of_its_oxygens_on_Si": 0.2, "share_of_its_oxygens_on_Hf": 0.5}}, "Si_O_Si_bridges": 42, "oxygens_on_one_Si": 12, "O_O_bonds": 0}, "structure_from_the_learned_potentials": {"cell_angstrom": [10.5, 10.5, 29.0], "elements": "O O O Si O O Si Si O O O O O O Si O O Si Si O O O Si O O Si Si Si Si O O O Si Si O O O O O O O O O Si O Si O O O O O O Si Si Si O Si O Si O Si O O Si O Si Si O O O O O O O Hf O O O Hf O O O Hf O O O O Hf Hf Hf O Hf Hf Hf O Hf Hf O Hf O Hf Hf O O O Hf Hf O O O O O Hf O O O Hf O O O Hf Hf O Hf O Hf Hf O O O O O O O O O Hf O O O O O O O O Sm O Ta Sm O Ta O Sm O O O Sm O O Sm O O O O O Sm", "tags": "0010101110110011100001100000111101010111100011001100110001111111000011002121222112111212221121211121112122122111121222122221211111122211222212121111111111111111111111", "positions_angstrom": [[1.993, 1.491, 8.599], [4.124, 2.274, 7.202], [2.188, 7.973, 11.946], [9.264, 4.665, 5.678], [8.945, 9.379, 10.246], [5.684, 2.677, 5.171], [4.544, 9.909, 9.279], [2.581, 3.733, 10.853], [8.251, 1.255, 9.868], [8.797, 4.752, 7.233], [7.155, 9.011, 12.076], [0.746, 5.613, 9.108], [2.145, 7.383, 7.662], [10.11, 0.345, 8.355], [4.622, 3.98, 15.156], [1.195, 10.404, 11.11], [3.38, 3.597, 9.455], [0.971, 0.713, 7.592], [4.201, 2.12, 5.597], [4.209, 0.537, 5.234], [8.827, 8.846, 5.688], [3.976, 10.5, 12.619], [8.597, 10.47, 9.017], [0.707, 1.694, 6.309], [6.186, 9.282, 5.667], [2.077, 8.446, 6.43], [9.853, 7.606, 5.998], [4.667, 9.713, 6.055], [6.382, 3.309, 12.854], [4.817, 7.832, 11.851], [4.014, 9.802, 18.134], [6.956, 4.662, 9.215], [0.854, 7.152, 8.627], [10.262, 4.589, 9.853], [7.365, 2.613, 7.302], [5.429, 4.273, 13.749], [4.688, 10.034, 7.644], [4.502, 0.833, 10.101], [0.926, 5.806, 12.961], [0.8, 8.135, 9.853], [7.588, 2.645, 13.721], [10.065, 7.369, 7.624], [2.804, 2.816, 5.024], [7.881, 3.848, 8.219], [5.534, 2.137, 12.145], [7.506, 5.322, 10.636], [1.689, 9.894, 7.034], [1.978, 3.761, 7.3], [0.914, 3.624, 10.609], [3.175, 6.718, 13.778], [3.549, 8.567, 5.754], [7.71, 10.076, 7.691], [4.237, 1.282, 11.674], [2.361, 6.355, 12.448], [2.926, 2.761, 8.169], [8.186, 3.61, 5.005], [1.425, 3.113, 5.915], [5.83, 9.035, 9.753], [8.734, 9.365, 11.912], [9.146, 5.425, 10.689], [6.168, 8.168, 11.092], [6.917, 6.793, 10.68], [7.047, 4.32, 11.784], [1.858, 9.032, 10.681], [9.304, 6.249, 5.261], [7.235, 2.443, 5.679], [7.643, 9.903, 6.08], [7.726, 0.898, 5.389], [9.326, 3.448, 9.145], [2.939, 5.195, 11.457], [0.268, 4.088, 5.345], [0.856, 7.983, 5.446], [8.27, 4.874, 23.942], [4.429, 6.776, 18.444], [1.725, 3.121, 23.566], [5.483, 2.711, 15.792], [8.267, 1.375, 23.938], [0.254, 10.123, 22.181], [9.64, 8.372, 22.468], [9.031, 9.828, 18.183], [3.028, 0.982, 16.206], [0.252, 3.124, 22.179], [3.992, 8.606, 13.475], [7.336, 5.89, 18.366], [1.739, 8.183, 19.656], [2.977, 10.129, 21.983], [4.191, 8.515, 20.38], [1.726, 10.122, 23.569], [1.726, 6.621, 23.562], [6.977, 6.622, 23.57], [0.323, 5.712, 15.626], [2.735, 3.315, 19.814], [4.392, 8.374, 22.465], [7.562, 2.884, 16.281], [3.02, 8.374, 23.935], [6.409, 6.75, 15.67], [5.5, 8.533, 18.672], [9.53, 8.45, 20.298], [6.973, 3.122, 23.567], [9.111, 1.317, 20.277], [9.662, 3.092, 19.504], [9.21, 5.552, 16.72], [0.577, 1.373, 23.995], [9.162, 3.684, 17.684], [3.02, 4.872, 23.933], [9.64, 1.372, 22.467], [8.011, 10.106, 19.882], [5.829, 8.376, 23.995], [5.502, 3.121, 22.177], [2.99, 2.42, 11.713], [6.664, 2.787, 18.044], [3.817, 3.252, 18.183], [2.871, 10.014, 19.729], [2.979, 6.624, 21.979], [1.436, 10.234, 18.096], [5.505, 6.624, 22.18], [4.387, 1.372, 22.467], [0.579, 4.875, 23.992], [0.132, 8.727, 16.373], [8.228, 10.123, 21.984], [6.975, 10.122, 23.567], [9.638, 4.873, 22.468], [8.27, 8.372, 23.94], [8.423, 6.654, 19.821], [0.579, 8.37, 23.993], [3.019, 6.569, 19.877], [0.155, 8.626, 18.471], [9.389, 4.895, 20.359], [8.435, 7.201, 15.528], [4.285, 4.858, 20.354], [9.631, 3.144, 15.264], [8.227, 6.622, 21.984], [0.254, 6.622, 22.173], [5.828, 4.872, 23.992], [7.026, 8.2, 19.96], [9.791, 6.797, 18.248], [4.391, 4.872, 22.463], [5.826, 1.372, 23.993], [2.973, 3.118, 21.98], [3.019, 1.374, 23.943], [7.519, 4.85, 15.805], [8.224, 3.126, 21.983], [3.712, 1.332, 20.099], [5.506, 10.124, 22.174], [3.171, 9.16, 9.728], [4.821, 1.415, 17.679], [8.065, 0.947, 15.624], [9.31, 1.686, 14.088], [1.033, 4.045, 14.372], [0.238, 0.642, 15.054], [1.638, 10.354, 16.066], [4.973, 5.302, 16.121], [10.257, 1.489, 10.879], [5.569, 8.054, 14.504], [3.065, 3.76, 14.909], [0.02, 2.528, 12.897], [5.446, 4.724, 18.358], [0.986, 2.508, 19.391], [6.528, 8.291, 16.958], [0.431, 7.584, 14.363], [9.642, 8.442, 12.862], [1.823, 5.111, 19.487], [2.307, 9.079, 14.822], [9.003, 0.404, 12.52], [6.378, 0.005, 18.874], [8.387, 9.366, 16.195]]}, "structure_after_r2SCAN": {"cell_angstrom": [10.5, 10.5, 29.0], "elements": "O O O Si O O Si Si O O O O O O Si O O Si Si O O O Si O O Si Si Si Si O O O Si Si O O O O O O O O O Si O Si O O O O O O Si Si Si O Si O Si O Si O O Si O Si Si O O O O O O O Hf O O O Hf O O O Hf O O O O Hf Hf Hf O Hf Hf Hf O Hf Hf O Hf O Hf Hf O O O Hf Hf O O O O O Hf O O O Hf O O O Hf Hf O Hf O Hf Hf O O O O O O O O O Hf O O O O O O O O Sm O Ta Sm O Ta O Sm O O O Sm O O Sm O O O O O Sm", "tags": "0010101110110011100001100000111101010111100011001100110001111111000011002121222112111212221121211121112122122111121222122221211111122211222212121111111111111111111111", "positions_angstrom": [[1.993, 1.491, 8.599], [4.124, 2.274, 7.202], [2.116, 7.974, 11.913], [9.264, 4.665, 5.678], [8.878, 9.441, 10.246], [5.684, 2.677, 5.171], [4.474, 9.95, 9.269], [2.517, 3.774, 10.856], [8.187, 1.31, 9.794], [8.797, 4.752, 7.233], [7.044, 9.031, 12.084], [0.739, 5.629, 9.133], [2.145, 7.383, 7.662], [10.11, 0.345, 8.355], [4.435, 4.128, 15.022], [1.189, 10.4, 11.162], [3.329, 3.623, 9.463], [0.971, 0.713, 7.592], [4.201, 2.12, 5.597], [4.209, 0.537, 5.234], [8.827, 8.846, 5.688], [3.93, 10.564, 12.6], [8.574, 10.507, 8.998], [0.707, 1.694, 6.309], [6.186, 9.282, 5.667], [2.077, 8.446, 6.43], [9.853, 7.606, 5.998], [4.667, 9.713, 6.055], [6.19, 3.476, 12.732], [4.719, 7.845, 11.866], [3.434, 9.967, 17.969], [6.927, 4.715, 9.137], [0.854, 7.152, 8.627], [10.212, 4.646, 9.877], [7.365, 2.613, 7.302], [5.247, 4.434, 13.631], [4.688, 10.034, 7.644], [4.386, 0.883, 10.062], [0.807, 5.808, 12.886], [0.742, 8.172, 9.818], [7.403, 2.816, 13.564], [10.065, 7.369, 7.624], [2.804, 2.816, 5.024], [7.881, 3.848, 8.219], [5.379, 2.278, 12.034], [7.426, 5.424, 10.544], [1.689, 9.894, 7.034], [1.978, 3.761, 7.3], [0.851, 3.701, 10.658], [2.955, 6.816, 13.83], [3.549, 8.567, 5.754], [7.71, 10.076, 7.691], [4.123, 1.338, 11.631], [2.26, 6.36, 12.449], [2.926, 2.761, 8.169], [8.186, 3.61, 5.005], [1.425, 3.113, 5.915], [5.753, 9.114, 9.786], [8.61, 9.408, 11.893], [9.067, 5.497, 10.651], [6.059, 8.207, 11.095], [6.845, 6.896, 10.563], [6.876, 4.473, 11.682], [1.809, 9.04, 10.66], [9.304, 6.249, 5.261], [7.235, 2.443, 5.679], [7.643, 9.903, 6.08], [7.726, 0.898, 5.389], [9.304, 3.484, 9.169], [2.914, 5.219, 11.482], [0.268, 4.088, 5.345], [0.856, 7.983, 5.446], [7.61, 5.082, 23.848], [3.876, 6.975, 18.332], [1.065, 3.329, 23.472], [5.236, 2.849, 15.68], [7.607, 1.583, 23.844], [-0.406, 10.33, 22.087], [8.98, 8.58, 22.374], [8.532, 10.028, 18.081], [2.39, 1.326, 16.104], [-0.408, 3.332, 22.085], [3.844, 8.675, 13.45], [6.857, 6.201, 18.102], [1.199, 8.401, 19.638], [2.317, 10.337, 21.889], [3.644, 8.725, 20.273], [1.066, 10.33, 23.474], [1.066, 6.829, 23.468], [6.317, 6.83, 23.476], [0.045, 5.784, 15.617], [2.175, 3.511, 19.711], [3.732, 8.582, 22.371], [7.28, 3.03, 16.296], [2.36, 8.582, 23.84], [6.144, 6.866, 15.784], [4.958, 8.727, 18.538], [8.943, 8.652, 20.219], [6.313, 3.329, 23.473], [8.526, 1.494, 20.198], [9.104, 3.276, 19.502], [8.919, 5.726, 16.677], [-0.083, 1.581, 23.9], [8.772, 3.881, 17.664], [2.36, 5.079, 23.839], [8.98, 1.58, 22.373], [7.451, 10.286, 19.772], [5.169, 8.584, 23.901], [4.842, 3.329, 22.083], [2.838, 2.419, 11.687], [6.291, 2.954, 18.028], [3.292, 3.417, 18.095], [2.346, 10.227, 19.642], [2.319, 6.832, 21.885], [0.912, 10.479, 18.087], [4.845, 6.832, 22.086], [3.727, 1.579, 22.373], [-0.081, 5.083, 23.898], [-0.113, 8.749, 16.416], [7.568, 10.33, 21.89], [6.315, 10.33, 23.473], [8.978, 5.081, 22.373], [7.61, 8.58, 23.846], [7.88, 6.882, 19.69], [-0.081, 8.578, 23.899], [2.456, 6.77, 19.766], [-0.346, 8.837, 18.444], [8.737, 5.105, 20.271], [8.124, 7.29, 15.53], [3.68, 5.065, 20.279], [9.366, 3.105, 15.322], [7.567, 6.83, 21.89], [-0.406, 6.83, 22.079], [5.168, 5.08, 23.898], [6.462, 8.382, 19.85], [9.35, 6.977, 18.242], [3.731, 5.08, 22.369], [5.166, 1.58, 23.899], [2.313, 3.326, 21.886], [2.359, 1.582, 23.849], [7.267, 4.945, 15.718], [7.564, 3.334, 21.889], [3.158, 1.54, 20.065], [4.846, 10.331, 22.08], [3.113, 9.175, 9.699], [4.361, 1.588, 17.504], [7.596, 1.14, 15.492], [8.963, 1.771, 14.041], [0.808, 4.046, 14.401], [-0.291, 0.491, 15.064], [1.244, 10.451, 16.061], [4.684, 5.416, 16.041], [10.219, 1.52, 10.874], [5.383, 8.139, 14.503], [2.907, 3.863, 14.742], [-0.219, 2.567, 12.93], [4.979, 4.886, 18.341], [0.424, 2.692, 19.382], [6.126, 8.55, 16.922], [0.387, 7.662, 14.327], [9.524, 8.476, 12.812], [1.278, 5.314, 19.322], [2.128, 9.256, 14.854], [8.812, 0.44, 12.502], [5.792, 0.192, 18.835], [8.09, 9.535, 15.981]]}, "notes_on_the_results": {"known_limit": "Where our DFT code holds a lanthanide's 4f shell in the core, it uses pslibrary's PAW files with an added f projector. That projector was set by agreement with VASP, so a repeat in VASP isn't wholly independent. "}, "run_times": ["melt and quench of 2 cells with the learned potential PET-MAD, 64 runs (166 atoms): 3,091 to 5,809 s each on 4 vCPUs (AMD EPYC, Intel Xeon).", "r²SCAN relaxation in our DFT code, 128 runs (166 atoms): 147 to 1,119 s each on 16 vCPUs (AMD EPYC, Intel Xeon).", "HSE06 single point in our DFT code, 4 runs (166 atoms): 480 to 665 s each on 16 vCPUs (AMD EPYC)."]}